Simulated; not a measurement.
{"material": "amorphous SiO₂/largely crystalline HfO₂ with an oxide layer of 75% Pr and 25% Gd", "family": "dipole layers between amorphous silica and largely crystalline hafnia", "design": {"dopant": "Pr", "codopant": "Gd", "share": 25}, "added_cations_1e14_per_cm2": {"Gd": 1.81, "Pr": 5.44}, "method": "Learned potentials made this structure. NEP89 quenched the two films, and PET-MAD relaxed them, and then, with every mass set to 25 u, melted the middle of the stack at 5000 K, held it at 3200 K for 4.5 ps, cooled it to 1400 K in 9 ps and then to 100 K, and relaxed it. r²SCAN in VASP at 420 eV (PAW, Γ point, dipole correction) then relaxed it for up to 12 steps, towards 0.12 eV/Å. Atoms tagged 0 stayed where the potentials put them, and those tagged 2 moved as one body. A threshold shift is the vacuum step of a blank, which is the same stack with a layer of HfO₂, less this stack's. The learned potential is poor for open 4f shells, so it melted Y in place of Gd, and only the DFT relaxation tells the two apart. There Gd is trivalent, with its 4f electrons held in the core, so their levels are left out of the gap. The learned potential is poor for open 4f shells, so it melted La in place of Pr, and only the DFT relaxation tells the two apart. There Pr is trivalent, with its 4f electrons held in the core, so their levels are left out of the gap. Our DFT code has no PAW file of Eu, Gd or Yb with 4f in the core, so VASP calculated these cells. The undoped ones are our DFT code's.", "check_against_measurements": "This method missed its check: for six elements, differences between mean shifts were 0.32 V off, where 0.25 was allowed and predicting no change gives 0.44. That supports a large change's direction, and not its size. The other quantities are unchecked. Measured with Gd alone, in other stacks: about −0.35 V from a cap of unknown dose, though +0.11 V without the gate's silicon overlayer (Caraveo-Frescas et al., Applied Physics Letters, 2012). No measured shift was compared for Pr.", "limits": "There is no silicon channel, gate metal or fixed charge, and the layer was put at the interface by hand. The potentials have no explicit long-range electrostatics. PET-MAD's energies favour large dipoles more than r²SCAN's do, so it probably exaggerates differences between layers. The slab's free faces can set its gap. The melt's height is fixed by an assumed volume for each oxide, which the added thickness mostly repeats.", "note": "This is one small glass. Its step scatters from glass to glass by 0.6 to 1.2 V, depending on the layer, so only the mean of many is a prediction. A state's shares are of its weight inside VASP's PAW spheres, and another division would give other shares.", "caution": "Some of these results are doubtful; see the notes after them.", "zero_of_the_shifts": "The blank only adds HfO₂ to HfO₂, which should shift nothing, yet its vacuum step lies 0.26 ± 0.05 V from that of the stack with no layer, for an unknown cause. So the zero of these shifts is unsure by about that much, and those from the blank were mostly more negative than the measured ones.", "threshold_shift_of_all_cells_V": {"mean": -0.551, "standard_error": 0.065, "cells": 128, "mean_from_the_stack_with_no_layer": -0.287}, "r2SCAN": {"vacuum_step_hafnia_less_silica_eV": -1.29, "slab_gap_eV": 3.857, "highest_filled_state_shares": {"Si": 0.0, "O": 0.91, "Hf": 0.09, "Pr": 0.0, "Gd": 0.0}, "lowest_empty_state_shares": {"Si": 0.0, "O": 0.17, "Hf": 0.83, "Pr": 0.0, "Gd": 0.0}, "threshold_shift_V": -0.576, "largest_force_left_eV_per_angstrom": 0.101, "dopants": {"Gd": {"effective_coordination_number": 4.11, "oxygen_bond_angstrom": 2.228, "share_of_its_oxygens_on_Si": 0.43, "share_of_its_oxygens_on_Hf": 0.71}, "Pr": {"effective_coordination_number": 5.5, "oxygen_bond_angstrom": 2.395, "share_of_its_oxygens_on_Si": 0.48, "share_of_its_oxygens_on_Hf": 0.59}}, "Si_O_Si_bridges": 40, "oxygens_on_one_Si": 16, "O_O_bonds": 0}, "structure_from_the_learned_potentials": {"cell_angstrom": [10.5, 10.5, 30.0], "elements": "Si O O O O Si O Si O O O O O O O O Si O O O O Si Si O Si Si Si Si O O O O O O O O O Si O O O Si Si O O O Si O Si Si Si Si O O Si O O O O O O O Si Si O O Si Si O Si O O O O O O O Hf O O O O O O Hf Hf Hf Hf Hf Hf Hf O O Hf Hf Hf Hf Hf Hf Hf Hf Hf Hf O O O O O Hf O O O Hf O O Hf O O O O O O O O O O O O O Hf O O Hf O O O O O Hf O O O O O Pr O O Gd O Pr Gd O O O O O O Pr O Pr Pr O O Pr", "tags": "00000110011001011111111110001000100000011011111001110100100101001111111022111212111212111222212111111221221221112122111222122212221122221112211211111111111111111111", "positions_angstrom": [[9.438, 1.567, 7.618], [3.667, 6.087, 7.778], [10.252, 8.343, 5.998], [7.912, 2.169, 7.771], [0.241, 3.894, 8.899], [3.465, 9.364, 13.257], [4.572, 3.016, 11.505], [0.986, 3.529, 7.526], [6.335, 0.138, 7.533], [8.125, 4.844, 13.293], [5.944, 9.073, 10.93], [3.45, 8.221, 9.301], [4.907, 9.695, 5.641], [2.483, 2.696, 12.981], [9.073, 8.654, 8.497], [7.096, 3.47, 11.205], [1.544, 2.868, 14.293], [6.166, 1.019, 11.946], [1.157, 5.795, 10.59], [5.199, 9.556, 13.56], [6.031, 6.798, 12.346], [8.734, 5.889, 14.377], [5.94, 2.364, 10.979], [3.204, 7.781, 13.076], [10.386, 5.082, 9.929], [6.342, 1.71, 7.888], [2.511, 9.424, 8.711], [1.383, 8.343, 6.201], [2.458, 9.994, 14.284], [2.467, 2.821, 7.648], [5.47, 8.047, 7.581], [5.261, 2.635, 7.072], [8.686, 2.385, 12.838], [9.355, 0.16, 6.838], [1.267, 4.969, 6.852], [10.402, 2.577, 6.762], [9.43, 6.233, 9.238], [3.481, 10.419, 6.053], [10.253, 1.352, 9.012], [1.732, 10.332, 9.783], [5.525, 6.693, 9.751], [2.72, 5.62, 6.531], [3.691, 8.011, 17.082], [9.6, 4.347, 11.185], [5.905, 1.879, 9.457], [7.442, 6.818, 14.885], [3.979, 3.35, 12.984], [7.583, 8.795, 6.252], [6.082, 9.27, 6.717], [5.336, 10.111, 11.973], [6.333, 7.466, 10.956], [9.22, 7.804, 9.814], [2.229, 6.995, 5.767], [10.453, 0.849, 11.583], [9.071, 9.065, 6.908], [2.196, 9.582, 5.482], [8.98, 10.496, 13.754], [1.453, 8.596, 7.807], [3.56, 4.339, 5.865], [7.945, 7.565, 10.751], [3.37, 10.364, 7.693], [10.148, 9.023, 10.529], [4.518, 7.212, 8.59], [3.714, 2.834, 6.551], [5.274, 4.666, 16.216], [9.917, 6.878, 13.872], [9.761, 1.18, 13.004], [8.399, 3.803, 12.092], [4.876, 2.769, 14.221], [0.176, 0.104, 10.153], [3.706, 10.211, 11.844], [3.457, 1.497, 5.622], [0.266, 9.793, 22.491], [3.77, 2.019, 22.699], [2.519, 4.455, 17.05], [2.315, 2.273, 15.605], [9.708, 0.471, 17.321], [7.268, 0.547, 24.08], [5.522, 0.713, 20.989], [7.264, 9.793, 22.493], [3.632, 2.718, 18.566], [1.058, 4.4, 14.398], [0.23, 2.594, 18.781], [5.516, 6.954, 24.511], [7.184, 4.223, 20.364], [3.768, 0.545, 24.078], [9.284, 9.238, 18.357], [7.397, 0.626, 20.641], [4.029, 3.144, 16.496], [2.017, 8.384, 22.976], [9.017, 3.137, 22.995], [9.015, 4.511, 24.465], [2.018, 1.697, 24.515], [7.288, 7.483, 20.161], [5.517, 8.384, 22.975], [0.27, 1.59, 20.513], [3.907, 1.639, 20.296], [5.859, 10.361, 17.722], [1.869, 3.937, 18.862], [4.01, 6.572, 20.483], [2.461, 9.261, 19.338], [7.266, 5.803, 24.09], [3.766, 5.804, 24.089], [5.887, 5.784, 19.732], [9.016, 6.952, 24.511], [5.515, 9.758, 24.442], [5.451, 8.034, 20.918], [2.015, 4.511, 24.464], [5.518, 3.136, 22.996], [5.473, 3.218, 20.862], [7.208, 10.152, 16.153], [2.02, 2.858, 20.831], [0.266, 5.803, 24.088], [2.331, 7.96, 20.863], [3.765, 4.544, 22.51], [0.268, 0.547, 24.079], [7.087, 1.401, 18.73], [5.202, 1.418, 16.572], [7.932, 3.954, 18.545], [0.266, 4.545, 22.509], [5.516, 4.512, 24.464], [7.267, 4.545, 22.509], [8.176, 7.44, 18.284], [0.267, 2.022, 22.7], [9.02, 9.756, 24.444], [2.015, 6.953, 24.509], [2.57, 9.214, 17.236], [3.767, 7.267, 22.694], [0.266, 7.266, 22.692], [9.017, 8.382, 22.976], [8.984, 8.294, 20.874], [7.16, 9.507, 19.28], [2.019, 3.136, 22.995], [9.018, 1.696, 24.517], [7.266, 7.266, 22.693], [7.269, 2.021, 22.701], [8.417, 5.794, 20.532], [8.772, 2.642, 20.88], [8.723, 2.188, 17.845], [5.52, 1.696, 24.518], [2.018, 9.758, 24.444], [9.416, 0.276, 19.894], [2.491, 5.374, 20.088], [3.762, 9.792, 22.491], [1.598, 6.1, 12.706], [10.01, 8.568, 16.414], [0.398, 5.318, 18.386], [6.684, 1.467, 14.896], [0.558, 8.603, 18.954], [7.224, 5.542, 17.12], [8.47, 8.802, 14.983], [3.187, 7.013, 15.944], [1.958, 0.47, 20.219], [5.185, 8.573, 16.866], [4.168, 10.483, 18.959], [8.018, 2.567, 16.097], [9.175, 5.232, 15.791], [0.86, 6.069, 16.328], [0.355, 1.736, 14.092], [5.01, 6.513, 14.285], [1.108, 0.045, 15.962], [3.711, 4.943, 13.161], [3.648, 7.488, 18.668], [0.158, 6.536, 20.32]]}, "structure_after_r2SCAN": {"cell_angstrom": [10.5, 10.5, 30.0], "elements": "Si O O O O Si O Si O O O O O O O O Si O O O O Si Si O Si Si Si Si O O O O O O O O O Si O O O Si Si O O O Si O Si Si Si Si O O Si O O O O O O O Si Si O O Si Si O Si O O O O O O O Hf O O O O O O Hf Hf Hf Hf Hf Hf Hf O O Hf Hf Hf Hf Hf Hf Hf Hf Hf Hf O O O O O Hf O O O Hf O O Hf O O O O O O O O O O O O O Hf O O Hf O O O O O Hf O O O O O Pr O O Gd O Pr Gd O O O O O O Pr O Pr Pr O O Pr", "tags": "00000110011001011111111110001000100000011011111001110100100101001111111022111212111212111222212111111221221221112122111222122212221122221112211211111111111111111111", "positions_angstrom": [[9.438, 1.567, 7.618], [3.667, 6.087, 7.778], [10.252, 8.343, 5.998], [7.912, 2.169, 7.771], [0.241, 3.894, 8.899], [3.351, 9.394, 13.107], [4.565, 3.104, 11.461], [0.986, 3.529, 7.526], [6.335, 0.138, 7.533], [8.119, 4.826, 13.273], [5.98, 9.117, 10.909], [3.45, 8.221, 9.301], [4.907, 9.695, 5.641], [2.476, 2.776, 12.934], [9.073, 8.654, 8.497], [7.095, 3.488, 11.167], [1.554, 2.922, 14.262], [6.104, 1.064, 11.947], [1.169, 5.807, 10.556], [5.065, 9.598, 13.497], [6.034, 6.86, 12.345], [8.717, 5.869, 14.357], [5.917, 2.403, 10.958], [3.15, 7.8, 12.982], [10.392, 5.087, 9.923], [6.342, 1.71, 7.888], [2.511, 9.424, 8.711], [1.383, 8.343, 6.201], [2.261, 10.036, 14.036], [2.467, 2.821, 7.648], [5.47, 8.047, 7.581], [5.261, 2.635, 7.072], [8.662, 2.372, 12.78], [9.355, 0.16, 6.838], [1.267, 4.969, 6.852], [10.402, 2.577, 6.762], [9.43, 6.233, 9.238], [3.481, 10.419, 6.053], [10.253, 1.352, 9.012], [1.726, 10.332, 9.769], [5.529, 6.712, 9.752], [2.72, 5.62, 6.531], [3.697, 8.138, 16.97], [9.613, 4.353, 11.18], [5.892, 1.879, 9.45], [7.42, 6.817, 14.838], [3.972, 3.438, 12.941], [7.583, 8.795, 6.252], [6.082, 9.27, 6.717], [5.286, 10.139, 11.917], [6.339, 7.498, 10.949], [9.228, 7.805, 9.813], [2.229, 6.995, 5.767], [10.491, 0.879, 11.574], [9.071, 9.065, 6.908], [2.196, 9.582, 5.482], [9.013, 10.52, 13.716], [1.453, 8.596, 7.807], [3.56, 4.339, 5.865], [7.95, 7.569, 10.742], [3.37, 10.364, 7.693], [10.137, 9.04, 10.534], [4.518, 7.212, 8.59], [3.714, 2.834, 6.551], [5.274, 4.807, 16.11], [9.932, 6.829, 13.844], [9.783, 1.213, 12.981], [8.396, 3.807, 12.059], [4.865, 2.85, 14.173], [0.18, 0.115, 10.154], [3.669, 10.214, 11.686], [3.457, 1.497, 5.622], [0.365, 9.896, 22.329], [3.87, 2.122, 22.538], [2.564, 4.525, 16.918], [2.351, 2.309, 15.551], [9.717, 0.517, 17.219], [7.368, 0.65, 23.918], [5.604, 0.838, 20.865], [7.364, 9.896, 22.331], [3.723, 2.833, 18.452], [1.069, 4.455, 14.379], [0.322, 2.663, 18.606], [5.616, 7.057, 24.349], [7.298, 4.335, 20.211], [3.868, 0.649, 23.917], [9.371, 9.33, 18.308], [7.461, 0.741, 20.489], [4.093, 3.233, 16.387], [2.116, 8.488, 22.814], [9.117, 3.241, 22.834], [9.115, 4.615, 24.303], [2.118, 1.8, 24.353], [7.375, 7.58, 20.028], [5.617, 8.487, 22.814], [0.346, 1.72, 20.364], [3.988, 1.735, 20.153], [5.931, 10.448, 17.602], [1.943, 4.044, 18.738], [4.086, 6.682, 20.332], [2.529, 9.387, 19.236], [7.366, 5.907, 23.928], [3.866, 5.907, 23.928], [6.004, 5.898, 19.54], [9.116, 7.056, 24.349], [5.615, 9.861, 24.281], [5.541, 8.109, 20.774], [2.114, 4.615, 24.302], [5.618, 3.239, 22.834], [5.6, 3.328, 20.715], [7.222, 10.192, 16.043], [2.089, 2.976, 20.685], [0.366, 5.906, 23.927], [2.428, 8.064, 20.737], [3.865, 4.647, 22.348], [0.367, 0.65, 23.917], [7.185, 1.474, 18.578], [5.274, 1.513, 16.494], [7.979, 4.024, 18.384], [0.366, 4.648, 22.347], [5.616, 4.615, 24.302], [7.367, 4.649, 22.348], [8.218, 7.575, 18.133], [0.367, 2.125, 22.538], [9.119, 9.86, 24.282], [2.115, 7.056, 24.347], [2.634, 9.391, 17.14], [3.867, 7.37, 22.532], [0.366, 7.37, 22.53], [9.117, 8.486, 22.814], [9.079, 8.4, 20.704], [7.228, 9.607, 19.176], [2.118, 3.239, 22.834], [9.118, 1.799, 24.356], [7.366, 7.37, 22.531], [7.369, 2.125, 22.539], [8.522, 5.902, 20.372], [8.895, 2.795, 20.74], [8.795, 2.286, 17.671], [5.62, 1.799, 24.356], [2.118, 9.862, 24.282], [9.495, 0.39, 19.801], [2.584, 5.488, 19.955], [3.862, 9.895, 22.329], [1.584, 6.121, 12.677], [10.147, 8.621, 16.348], [0.474, 5.399, 18.312], [6.728, 1.494, 14.735], [0.654, 8.699, 18.873], [7.195, 5.685, 17.076], [8.536, 8.805, 14.959], [3.119, 7.154, 15.85], [2.04, 0.59, 20.101], [5.209, 8.643, 16.732], [4.253, 10.587, 18.859], [8.102, 2.575, 15.924], [9.154, 5.258, 15.793], [0.871, 6.1, 16.226], [0.344, 1.818, 14.074], [4.972, 6.615, 14.27], [1.135, 0.117, 15.869], [3.7, 5.024, 13.155], [3.677, 7.604, 18.546], [0.274, 6.667, 20.193]]}, "notes_on_the_results": {"known_limit": "Where our DFT code holds a lanthanide's 4f shell in the core, it uses pslibrary's PAW files with an added f projector. That projector was set by agreement with VASP, so a repeat in VASP isn't wholly independent. "}, "run_times": ["melt and quench of 2 cells with the learned potential PET-MAD, 64 runs (164 atoms): 1,934 to 5,823 s each on 4 vCPUs (AMD EPYC, Intel Xeon).", "r²SCAN relaxation in VASP, 128 runs (164 atoms): 898 to 4,539 s each on 16 vCPUs (AMD EPYC, Intel Xeon).", "HSE06 single point in VASP, 4 runs (164 atoms): 1,324 to 2,390 s each on 16 vCPUs (AMD EPYC, Intel Xeon)."]}